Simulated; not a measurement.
{"formula": "Mg2HfZrN4", "space_group": "P2/m", "property": "band gap", "method": {"name": "HSE06, without phonons or spin–orbit coupling, but for the values that name the coupling", "program": "dft", "known_error": "In our tests on 150 semiconductors to which it gave 1 to 4 eV, HSE06 missed the measured gap by 0.3 eV on average, and was up to about 1 eV too narrow in ionic ones."}, "notes": ["The change that spin–orbit coupling makes to the gap is from HSE06 made self-consistent with it.", "In our tests on 16 gaps under 4 eV, HSE06 with the coupling was 0.2 eV narrower than measured on average, and it can be 1 eV narrower in an ionic crystal."], "values": {"band_gap_eV": 2.1, "gap_type": "direct", "valence_top_at": "Γ", "conduction_bottom_at": "Γ", "least_direct_gap_eV": 2.1, "band_gap_with_spin_orbit_eV": 2.05, "gap_type_with_spin_orbit": "indirect, but nearly direct", "least_direct_gap_with_spin_orbit_eV": 2.06}, "structure": {"cell": {"a": 5.445, "b": 3.197, "c": 5.538, "beta": 109.82}, "sites": [["Mg", "1a", 0, 0, 0], ["Mg", "1f", 0, 0.5, 0.5], ["Hf", "1e", 0.5, 0.5, 0], ["Zr", "1g", 0.5, 0, 0.5], ["N", "2m", 0.2625, 0, 0.7561], ["N", "2n", 0.2623, 0.5, 0.2521]], "relaxed_in": "r²SCAN", "starting_structure": "a calculated one from the Alexandria database"}, "ground_state": {"method": "r²SCAN", "program": "dft", "energy_above_hull_meV_per_atom": 13, "band_gap_eV": 1.5, "band_gap_with_spin_orbit_eV": 1.46, "magnetic_order": "none"}, "run_times": {"this_property": ["HSE06 single point with band energies, 2 runs (8 atoms): 14 s (48 k-points, bands at 1 k-point) and 19 s (150 k-points, bands at 5 k-points) on 16 vCPUs (AMD EPYC).", "HSE06+SOC single point with band energies (8 atoms, 48 k-points, bands at 1 k-point): 62 s on 16 vCPUs (AMD EPYC).", "Together these used 25 vCPU-minutes."]}}